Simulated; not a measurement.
{"property": "adsorption energy", "adsorbate": "EtI", "adsorbate_name": "iodoethane", "adsorbate_formula": "C2H5I", "surface": "TiN(111), with a full layer of O in the places of the next N", "series": ["Adsorption of ethyl compounds, EtX, on TiN(111), with a full layer of O in the places of the next N, changing the head group X", "Adsorption of EtI on TiN(111), changing how the surface is ended"], "definition": "The energy of the slab with one adsorbate, less those of the relaxed clean slab and the free adsorbate, so that a negative one means binding. It has no zero-point, thermal or spin–orbit term.", "method": "Plane-wave PAW DFT, with a dipole correction and Gaussian smearing of 0.2 eV, extrapolated to none. r²SCAN+rVV10 relaxed the slabs at a cutoff of 570 eV with a shifted 2×2 mesh, and their energies are single points with a shifted 3×3 mesh. rev-vdW-DF2 and vdW-DF2 each relaxed the lowest structure and its references again, with no search of its own (so a looser form may be lower in it) and with the slab scaled to its own lattice, at 510 eV (570 for vdW-DF2). The free adsorbate is in a box, at Γ with 0.01 eV of smearing. The DFT code's cutoffs are the middle of a smooth edge, and its single points have its search for lower electronic states. The slab's runs have no spin.", "slab": "The slab was cut from the bulk crystal, with 7 atomic layers, of which 4 are Ti. The lowest 3 are held at the bulk's places. A held layer of O covers its back. Its cell has 48 Ti, 36 N and 24 O, and one adsorbate on one side, which is 1.08 per nm².", "search": "The learned potential PET-MAD with D3 and another learned potential proposed poses from 240 starts and 48 further moves. DFT took a few steps in 10 trials, and went on to relax 4. The search was for the whole molecule, and didn't look for its reactions, whose products may lie much lower. Starts were put in contact, so a barrier may lie between the gas and a structure here.", "known_errors": "This sort of face wasn't checked against measurements. On others r²SCAN+rVV10 mostly bound small adsorbates too strongly, with mean errors of 23% for atoms, radicals and CO on bare metals, 31% for other molecules there and 41% on bare conducting compounds. Against the RPA on its own structures, on Cu, Ru, Mo and TiN, r²SCAN+rVV10 bound molecules more strongly by 0.42 eV on average (44%, in 38 cases), and atoms and radicals by 0.45 eV (12%, in 17). rev-vdW-DF2 did so by 21% and 13%. In 70 random cases, two searches that were at least as thorough as this one differed by over 0.05 eV in five (by up to 1.2 eV, or about 50%), and in a sixth only one of them found a minimum with the molecule whole. So a lower structure is missed in a few per cent or more. In 25 cases, 1.3 to 2 times the area moved the energy by 0.02 eV on average (1%), and 0.19 at most. On ten metallic faces two more held layers moved CO's and O's energies by 0.06 eV on average (2%), and by 0.13 at most.", "notes": ["The full, ordered layer is an idealised ending."], "adsorption_energy_eV": {"r²SCAN+rVV10": -0.39, "rev-vdW-DF2": -0.35, "vdW-DF2": -0.38}, "agreement": "The 3 functionals agree on the sign. They span 0.04 eV, or 10% of r²SCAN+rVV10's value.", "in_r²SCAN+rVV10": {"geometry": {"about": "A bond here is a distance within 0.4 Å of the sum of two covalent radii, or 0.3 Å with H.", "binding": "No atom of it is within bonding distance of the surface, and it has no ordinary hydrogen bond.", "pair_that_comes_nearest_to_a_bond_ang": {"adsorbate I to surface Ti": 4.11}, "height_of_its_lowest_C_over_the_outermost_O_ang": 3.1, "its_most_changed_bonds_free_and_adsorbed_ang": {"I–C": [[2.167, 2.17]], "C–C": [[1.508, 1.507]], "C–H": [[1.089, 1.09], [1.089, 1.09], [1.094, 1.095], [1.086, 1.087]]}, "largest_move_in_the_slab_but_for_H_ang": {"Ti": 0.04}, "shortest_distance_to_its_periodic_images_ang": 6.62}, "parts_of_the_energy_eV": {"straining_the_slab": 0.01, "straining_the_adsorbate": 0.0, "joining_the_two_in_those_shapes": -0.4}, "rVV10's_term_within_the_whole_eV": -0.29, "bader_charges_e": {"net_on_the_adsorbate's_atoms": 0.04}, "dipole_of_the_free_adsorbate_debye": 2.11, "work_function_clean_and_covered_eV": [5.64, 5.58], "d_band_centre_of_the_clean_site_from_the_fermi_level_eV": {"Ti": 0.69}, "structure": {"about": "In Å, from the slab's nearest atom, with z along the outward normal.", "cell_ang": [[10.347, 0.0, 0.0], [-5.174, 8.961, 0.0], [0.0, 0.0, 30.0]], "adsorbate": ["C -3.11 -0.03 3.10", "C -1.80 0.70 3.11", "I -2.08 2.85 3.20", "H -2.92 -1.11 3.03", "H -3.73 0.26 2.25", "H -3.68 0.15 4.01", "H -1.21 0.55 2.21", "H -1.19 0.47 3.98"], "nearest_atoms_of_the_slab": ["O 0.00 0.00 0.00", "O -5.17 0.00 0.00", "O -2.59 1.48 -0.01", "O -2.58 -1.49 0.00", "Ti -1.72 0.00 -0.95", "Ti -4.30 1.50 -0.94", "O 0.00 2.98 0.00", "O -2.59 4.49 -0.01", "Ti -4.30 -1.48 -0.92", "O -5.17 2.99 0.00", "Ti 0.87 1.50 -0.94"]}}, "as_the_other_functionals_relaxed_it": {"rev-vdW-DF2": {"lattice_longer_by_percent": 0.1, "distance_from_its_I_to_Ti_ang": 4.18}, "vdW-DF2": {"lattice_longer_by_percent": 2.5, "distance_from_its_I_to_Ti_ang": 4.05, "note": "Relaxed again without the adsorbate, its slab ended 0.02 eV below its first form in this functional, and its energies count from that lower one."}}, "orbital_levels_from_the_vacuum_eV": {"about": "An empty level within 1.2 eV of the vacuum is left out.", "r²SCAN+rVV10": {"free_adsorbate": {"highest_filled": -6.31, "lowest_empty": -1.49}}}, "runs_below": "They are those on the slab with its adsorbate, and any that ran out of memory. The references' had like inputs, and are left out with their warnings. The first steps were stopped after six on purpose, which the DFT code can call a failure.", "run_times": ["relaxations with a learned potential, and not DFT (116 atoms): 23 s on one shared H100.", "search for poses with the learned potential PET-MAD-S 1.6.0 and D3 (116 atoms): 969 s on 16 vCPUs (AMD EPYC).", "r²SCAN+rVV10 first steps from several poses in the DFT code, 3 runs (116 atoms): 519 to 2,253 s each on 8 vCPUs (AMD EPYC, Intel Xeon).", "r²SCAN+rVV10 relaxation, 4 runs (116 atoms): 89 to 295 s each on 8 vCPUs (AMD EPYC, Intel Xeon).", "run in the DFT code that needed more memory, 2 runs: 558 to 1,273 s each on 8 vCPUs (AMD EPYC, Intel Xeon).", "r²SCAN+rVV10 single point (116 atoms): 346 s on 16 vCPUs (AMD EPYC).", "r²SCAN+rVV10 single point, 3 runs (116 atoms): 434 to 561 s each on 8 vCPUs (AMD EPYC, Intel Xeon).", "rev-vdW-DF2 relaxation (116 atoms): 411 s on 8 vCPUs (AMD EPYC).", "rev-vdW-DF2 single point (116 atoms): 121 s on 8 vCPUs (AMD EPYC).", "vdW-DF2 relaxation (116 atoms): 699 s on 8 vCPUs (AMD EPYC).", "vdW-DF2 single point (116 atoms): 213 s on 8 vCPUs (Intel Xeon)."]}